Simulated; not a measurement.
{"formula": "CsRbSnCl6", "space_group": "P312", "property": "band gap", "method": {"name": "HSE06, without phonons or spin–orbit coupling, but for the values that name the coupling", "program": "dft"}, "notes": ["The change that spin–orbit coupling makes to the gap is from HSE06 made self-consistent with it.", "Coordinates of k are in the reciprocal axes of the conventional cell."], "values": {"band_gap_eV": 4.38, "gap_type": "direct", "valence_top_at": "Γ", "conduction_bottom_at": "Γ", "least_direct_gap_eV": 4.38, "band_gap_with_spin_orbit_eV": 4.37, "gap_type_with_spin_orbit": "indirect, but nearly direct", "least_direct_gap_with_spin_orbit_eV": 4.38}, "structure": {"cell": {"a": 7.746, "c": 6.452}, "sites": [["Cs", "1a", 0, 0, 0], ["Rb", "1d", "1/3", "2/3", 0.5], ["Sn", "1f", "2/3", "1/3", 0.5], ["Cl", "6l", 0.4102, 0.0741, 0.7204]], "relaxed_in": "r²SCAN+rVV10", "starting_structure": "a calculated one from the Alexandria database"}, "ground_state": {"method": "r²SCAN+rVV10", "program": "dft", "energy_above_hull_meV_per_atom": 122, "band_gap_eV": 3.5, "band_gap_with_spin_orbit_eV": 3.49, "magnetic_order": "none"}, "notes_on_the_results": {"notes": ["The valence bands are as high at a point near k = (0.55, −0.11, 0.24), to within 0.01 eV."], "on_the_method": {"known_error": "In our tests on ten ionic halides to which it gave 4 to 6 eV, HSE06 was 1.1 to 2.6 eV narrower than the measured band gap."}}, "run_times": {"this_property": ["HSE06 single point with band energies, 2 runs (9 atoms): 11 s (12 k-points, bands at 1 k-point) and 19 s (3×3×3 k-mesh, bands at 6 k-points) on 16 vCPUs (Intel Xeon).", "HSE06+SOC single point with band energies (9 atoms, 12 k-points, bands at 1 k-point): 52 s on 16 vCPUs (Intel Xeon).", "Together these used 22 vCPU-minutes."]}}